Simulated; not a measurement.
{"formula": "Mg2SiO4", "space_group": "Pnma", "property": "Seebeck coefficient against doping and temperature", "of": {"carriers": "electrons"}, "method": {"name": "Boltzmann equation at a constant relaxation time, on HSE06's bands with spin–orbit coupling, as our own script fitted them to its levels and r²SCAN's", "program": "Our DFT code and BoltzTraP2 26.3.1", "known_error": "In our only tests with gaps over 1 eV in r²SCAN, on three oxides and TiCoSb, whose gaps reach 2.2 eV, it fell short of all 14 measured coefficients, typically by a third. Our checks add no k-points between the lines that a note describes, so a value can occasionally be off by several times what they show, above all where many bands cross near an edge, as in a supercell."}, "notes": ["Each mass is that of one parabolic band with as many electrons and the same conductivity or Seebeck coefficient.", "The values without an axis are for grains of all orientations side by side.", "While one sign of carrier conducts, the coefficient depends on how the relaxation time changes with energy, and not on its length. The second set of values has scattering in proportion to the density of states, which in doped crystals missed measurements by more, nearly always falling short, and sometimes had the wrong sign.", "The highest power factor is sought among the dopings of 10¹⁷ to 10²¹ per cm³ that give the coefficient the carriers' own sign, and leave the Fermi level within 0.5 eV of the gap.", "Doping only moves the Fermi level in the static crystal's bands, which is crude at 10²¹ per cm³. Phonon drag and polarons are left out, and whether the crystal can be so doped or so heated isn't calculated.", "The remaining notes are on the crystal's structure and ground state.", "The gap in r²SCAN is typically 20 to 30% too narrow, by our tests."], "caution": "Some of these results are doubtful; see the notes after them.", "structure": {"cell": {"a": 10.184, "b": 5.974, "c": 4.752}, "sites": [["Mg", "4a", 0, 0, 0], ["Mg", "4c", 0.2232, 0.25, 0.4913], ["Si", "4c", 0.4062, 0.25, 0.9259], ["O", "4c", 0.0535, 0.25, 0.7221], ["O", "4c", 0.4085, 0.25, 0.2659], ["O", "8d", 0.163, 0.5326, 0.2764]], "relaxed_in": "r²SCAN", "starting_structure": "a measured one from the Crystallography Open Database"}, "values": {"net_doping_per_cm3": [1e+18, 1e+19, 1e+20, 1e+21], "seebeck_coefficient_microvolt_per_K": {"300 K": [-382, -193, -58, null], "600 K": [-472, -277, -109, null], "900 K": [-525, -329, -148, null]}, "seebeck_coefficient_with_scattering_by_density_of_states_microvolt_per_K": {"300 K": [-338, -154, -37, null], "600 K": [-426, -233, -75, null], "900 K": [-477, -282, -108, null]}, "seebeck_coefficient_by_axis_microvolt_per_K": {"a": {"300 K": [-382, -193, -58, null], "600 K": [-472, -277, -109, null], "900 K": [-525, -329, -149, null]}, "b": {"300 K": [-382, -193, -58, null], "600 K": [-472, -277, -109, null], "900 K": [-525, -329, -148, null]}, "c": {"300 K": [-382, -193, -58, null], "600 K": [-472, -277, -109, null], "900 K": [-525, -329, -148, null]}}, "conductivity_over_relaxation_time_1e18_per_ohm_m_s": {"300 K": [0.066, 0.66, 6.3, null], "600 K": [0.065, 0.65, 6.3, null], "900 K": [0.063, 0.63, 6.2, null]}, "conductivity_over_relaxation_time_by_axis_1e18_per_ohm_m_s": {"a": {"300 K": [0.064, 0.63, 6.1, null], "600 K": [0.062, 0.62, 6.0, null], "900 K": [0.061, 0.61, 5.9, null]}, "b": {"300 K": [0.068, 0.67, 6.5, null], "600 K": [0.066, 0.66, 6.4, null], "900 K": [0.065, 0.65, 6.3, null]}, "c": {"300 K": [0.067, 0.67, 6.4, null], "600 K": [0.065, 0.65, 6.3, null], "900 K": [0.064, 0.64, 6.2, null]}}, "fermi_level_above_the_conduction_band_bottom_eV": {"300 K": [-0.05, 0.02, 0.18, null], "600 K": [-0.15, -0.03, 0.17, null], "900 K": [-0.28, -0.09, 0.15, null]}, "conductivity_mass_in_electron_masses": {"300 K": [0.43, 0.43, 0.45, null], "600 K": [0.44, 0.44, 0.45, null], "900 K": [0.44, 0.45, 0.46, null]}, "seebeck_mass_in_electron_masses": {"300 K": [0.42, 0.42, 0.42, null], "600 K": [0.42, 0.42, 0.43, null], "900 K": [0.43, 0.43, 0.43, null]}, "highest_power_factor_over_relaxation_time_1e10_W_per_m_K2_s": {"300 K": 2.7, "600 K": 7.5, "900 K": 14}, "doping_at_that_power_factor_per_cm3": {"300 K": 2e+19, "600 K": 7e+19, "900 K": 1e+20}, "seebeck_coefficient_at_that_power_factor_microvolt_per_K": {"300 K": -131, "600 K": -132, "900 K": -133}, "gap_of_these_bands_eV": 6.69}, "ground_state": {"method": "r²SCAN", "program": "our DFT code", "energy_above_hull_meV_per_atom": 0, "magnetic_order": "none"}, "notes_on_the_results": {"notes": ["The bands are r²SCAN's, corrected by a fit to HSE06's own levels at 38 k-points. Near the edges the fit misses a point that is left out of it by about 1 meV, on average.", "The bands have a gap of 6.69 eV, against a gap of 5.66 eV in r²SCAN with spin–orbit coupling.", "Within 0.3 eV of their bottom, the conduction bands have minima at Γ (one valley).", "The sums count the calculated bands' states within 1.2 eV of the band edges, with BoltzTraP2's limit on the Fermi function's argument (fd._FD_XMAX) set to 60. For the second set, our script finds the mean squared velocity at each energy in bins of 0.005 meV, on up to eight randomly shifted k-meshes.", "BoltzTraP2 interpolated the bands from 432 k-points that symmetry leaves distinct, and misses further points near the edges by about 1 meV. The crystal's lattice planes lie up to 10.2 Å apart, so each k-point near a band edge was put on a line of 16 across the zone, at right angles to those planes. As a check, the sums were repeated with lines of half as many, and with a Fourier series that is smoother from one line to the next, each time with other random shifts. That changes the given tables of Seebeck coefficients and conductivities by 3% or less, with a coefficient's size taken as at least 86 μV/K and at most 500.", "A null Seebeck coefficient at one doping is where the Fermi level would lie over 0.5 eV beyond the gap, which wasn't calculated.", "The remaining notes are on the crystal's structure and ground state.", "Only estimates put some other structures of this formula higher, so one may still be lower. They rest partly on a stored DFT result in ABINIT's r²SCAN, shifted by a fit to the scale of our DFT code's r²SCAN, and partly on structures that a learned potential relaxed, and DFT didn't."]}, "run_times": {"this_property": ["Our DFT code, r²SCAN+SOC single point with band energies, 9 runs (28 atoms, 36 k-points): from 15 s (bands at 8 k-points) to 1.8 min (bands at 68 k-points) on 16 vCPUs, summing to 8.2 min.", "Gaussian-process model of a hybrid's correction to the bands, 3 runs: 1 to 2 s each on 4 vCPUs (AMD EPYC), summing to 5 s.", "Our DFT code, HSE06+SOC single point with band energies, 4 runs (28 atoms, 18 k-points, light settings): from 82 s (bands at 9 k-points) to 91 s (bands at 6 k-points) on 32 vCPUs (AMD EPYC), summing to 5.7 min.", "BoltzTraP2, band interpolation and Boltzmann transport, 3 runs (28 atoms, 18 bands): from 27 s to 36 s (both of those: 432 irreducible k-points) on 4 vCPUs (AMD EPYC), summing to 96 s.", "BoltzTraP2, band interpolation and search for valleys (28 atoms, 18 bands, 97 irreducible k-points): 4 s on 4 vCPUs (AMD EPYC).", "Together these used 5.3 vCPU-hours."]}}